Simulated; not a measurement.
{"formula": "CaTaO2N", "space_group": "Pmc2_1", "property": "relaxed structure and ground state", "method": {"name": "r²SCAN", "program": "dft", "spin_orbit_shift_from": {"band gap": "r²SCAN+SOC", "formation energy": "r²SCAN+SOC"}, "in_general": "The crystal is relaxed with density functional theory in a plane-wave PAW code, using r²SCAN, a meta-GGA functional, with spin. DFT starts from a learned potential's guess (PET-MAD or PET-OMat) where that lies near the starting structure, and from the starting structure too where the guess goes far. A few collinear magnetic orders are tried wherever a moment survives, and the relaxation keeps the starting symmetry unless such an order lowers it. All this is at 0 K, for perfectly ordered crystals, without zero-point energy, spin–orbit coupling, a Hubbard U or long-range dispersion forces.", "caveats": ["The real crystal has O and N mixed. This is an ordered model of it."]}, "structure": {"cell": {"a": 7.788, "b": 5.559, "c": 5.667}, "sites": [["Ca", "2a", 0, 0.2352, 0], ["Ca", "2b", 0.5, 0.2565, 0.0825], ["Ta", "4c", 0.2543, 0.2645, 0.5469], ["O", "2a", 0, 0.329, 0.5475], ["O", "2b", 0.5, 0.1531, 0.5026], ["O", "4c", 0.2034, 0.0378, 0.2348], ["N", "4c", 0.2953, 0.4643, 0.8154]], "relaxed_in": "r²SCAN", "starting_structure": "a calculated one from the Materials Project", "before_relaxation": {"space_group": "Pmc2_1", "cell": {"a": 7.858, "b": 5.597, "c": 5.715}, "sites": [["Ca", "2a", 0, 0.2321, 0], ["Ca", "2b", 0.5, 0.2577, 0.0868], ["Ta", "4c", 0.2541, 0.2654, 0.5494], ["O", "2a", 0, 0.332, 0.5555], ["O", "2b", 0.5, 0.1533, 0.5084], ["O", "4c", 0.202, 0.0376, 0.2414], ["N", "4c", 0.296, 0.4643, 0.8212]]}}, "values": {"volume_Å3_per_atom": 12.27, "density_g_per_cm3": 7.23, "formation_energy_eV_per_atom": -2.671, "cohesive_energy_eV_per_atom": 6.77, "band_gap_eV": 2.01, "least_direct_gap_eV": 2.06, "formation_energy_with_spin_orbit_eV_per_atom": -2.668, "band_gap_with_spin_orbit_eV": 1.96, "magnetic_order": "none"}, "notes_on_the_results": {"notes": ["Relaxed CaTaO₂N: space group Pmc2_1, 20 atoms in the primitive cell, 12.27 Å³ per atom, 7.23 g/cm³", "Neighbours: Ca1 has 8 O (6 at 2.34 to 2.66 and 2 at 3.15 Å) and 2 N at 2.83 Å [2 more N at 3.36 Å]. Ca2 has 4 O (1 at 2.32, 1 at 2.45 and 2 at 2.75 Å) and 4 N (2 at 2.48 and 2 at 2.59 Å) [2 more O at 3.31 to 3.34 Å]. Ta has 2 N at 1.91 and 2.02 Å and 4 O (1 at 2.01, 2 at 2.03 and 1 at 2.21 Å) [TaN₂O₄ octahedron, angles 84 to 97°]. O1 has 2 Ta at 2.01 Å (159° apart) and 4 Ca (1 at 2.44, 1 at 2.62 and 2 at 3.15 Å). O2 has 2 Ta at 2.03 Å (141° apart) and 2 Ca at 2.32 and 2.45 Å. O3 has 2 Ta at 2.03 and 2.21 Å and 3 Ca (1 at 2.34, 1 at 2.66 and 1 at 2.75 Å). N has 2 Ta at 1.91 and 2.02 Å (157° apart) and 3 Ca (1 at 2.48, 1 at 2.59 and 1 at 2.83 Å). The shortest Ca–Ta distance is 3.25 Å, Ta–Ta 3.83 Å and Ca–Ca 3.86 Å.", "Formation energy: −2.671 eV per atom, from fcc Ca (space group Fm-3m), bcc Ta (space group Im-3m), O₂ molecules and N₂ molecules.", "Magnetism: no moments survive from a start with parallel spins.", "Band gap (r²SCAN): 2.01 eV, indirect, from the zone-boundary point k = (0.5, 0, 0) to Γ. The least direct gap is 2.06 eV, at Γ. Here k is in the reciprocal axes of the conventional cell.", "Band gap in r²SCAN, with spin–orbit coupling: 1.96 eV, against 2.01 eV without it. With it the least direct gap is 2.01 eV.", "In r²SCAN the coupling raises the formation energy by 0.003 eV per atom, to −2.668."]}, "run_times": {"this_calculation": ["The learned potential PET-MAD, first guess at the structure, which DFT may not use (20 atoms): 10 s on 4 vCPUs (AMD EPYC).", "r²SCAN single point, 3 runs (20 atoms): from 7 s (24 k-points) to 37 s (36 k-points, spin-polarised) on 4 vCPUs (AMD EPYC), summing to 80 s.", "r²SCAN relaxation (20 atoms, 36 k-points, 7 steps): 21 s on 4 vCPUs (AMD EPYC).", "r²SCAN single point with band energies (20 atoms, 36 k-points, bands at 71 k-points): 18 s on 16 vCPUs (AMD EPYC).", "r²SCAN single point with band energies, 2 runs (20 atoms, 36 k-points): 12 s (bands at 6 k-points) and 23 s (bands at 33 k-points) on 4 vCPUs (AMD EPYC).", "r²SCAN+SOC single point with band energies (20 atoms, 24 k-points, bands at 15 k-points): 27 s on 16 vCPUs (AMD EPYC).", "Together these used 22 vCPU-minutes."]}}